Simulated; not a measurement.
{"formula": "Sn2SeS3", "space_group": "Cm", "property": "large polarons", "method": {"name": "r²SCAN+rVV10, by Fröhlich's model and Feynman's solution of it, from the band masses, the Born charges and the vibrations at Γ, with the response to a field in r²SCAN", "program": "dft", "known_error": "In our tests on six simple semiconductors and halides, the electrons' coupling lay within 20% of the value that follows from measurements in five (listed by Devreese, arXiv:cond-mat/0004497) and was half of it in CuCl (whose measured phonon we took from memory), and holes, edges of d or f bands and compounds of Pb, Bi or Po weren't tested."}, "notes": ["Spin–orbit coupling is left out. Where an edge is made of the levels of Sn or Se, other than s levels, it can change that carrier's mass severalfold, and the other values change with the mass.", "Masses are in electron masses, at the polar phonons' energy from each band edge, and α is the Fröhlich coupling. The model leaves out short-range forces, which can trap a carrier whatever its α.", "Here k is in the reciprocal vectors of the cell that is given.", "The remaining notes are on the crystal's structure and ground state.", "The gap in r²SCAN+rVV10 is typically 20 to 30% too narrow, by our tests."], "caution": "Some of these results are doubtful; see the notes after them.", "values": {"electron_frohlich_coupling": null, "electron_polaron_binding_meV": null, "electron_polaron_mass_m_e": null, "hole_frohlich_coupling": 1.3, "hole_polaron_binding_meV": 44, "hole_polaron_mass_m_e": 0.97, "mean_longitudinal_polar_phonon_meV": 34}, "structure": {"cell": {"a": 13.688, "b": 3.704, "c": 6.407, "beta": 117.83}, "sites": [["Sn", "2a", 0, 0, 0], ["Sn", "2a", 0.5004, 0, 0.4974], ["Se", "2a", 0.1332, 0, 0.7982], ["S", "2a", 0.3799, 0, 0.711], ["S", "2a", 0.6196, 0, 0.2848], ["S", "2a", 0.8798, 0, 0.2128]], "relaxed_in": "r²SCAN+rVV10", "starting_structure": "a calculated one from the Open Quantum Materials Database"}, "ground_state": {"method": "r²SCAN+rVV10", "program": "dft", "energy_above_hull_meV_per_atom": 7, "magnetic_order": "none"}, "notes_on_the_results": {"notes": ["ε∞ is 7.27 and ε₀ is 13.9, and 1/ε∞ − 1/ε₀, as a mean over directions, is 0.0611. The longitudinal polar modes that screen most lie between 28 and 41 meV.", "Electrons, at a point near k = (0.08, 0.47, −0.5): the conductivity mass is 0.55, and α uses ⟨√m⟩² = 0.65. Summed over the polar modes, α is 0.96, and with a mean phonon of 33 meV the length √(ħ/2mω) is 13.3 Å. The polaron is bound by 32.4 meV, and its mass is 0.69. With the band's anisotropy, the coupling is taken to add to the polaron's mass as α = 1.22 would in a round band. By direction and band, the masses run from about 0.30 to 2.2 or more, so one mass stands for them only roughly. None of these numbers for the electrons counts as a value, since in r²SCAN+rVV10 another valley at a point near k = (0.42, 0, −0.07), or a flat stretch of the band, lies within 0.05 eV of their edge, and the model leaves that out.", "Holes, at the zone-boundary point k = (1, 0, 0): the conductivity mass is 0.61, and α uses ⟨√m⟩² = 1.2. Summed over the polar modes, α is 1.30, and with a mean phonon of 34 meV the length √(ħ/2mω) is 9.9 Å. The polaron is bound by 44.4 meV, and its mass is 0.97. With the band's anisotropy, the coupling is taken to add to the polaron's mass as α = 2.40 would in a round band. By direction and band, the masses run from about 0.21 to 13 or more, so one mass stands for them only roughly. At 0.56 Å⁻¹ from this edge the band is still within 0.03 eV of it, where even the heaviest fitted mass would put it 0.09 eV away. So the band is flatter along that way than the model takes it to be, or has another valley there, and these carriers' values are rough. Another valley at a point near k = (0, 0.19, 0), 0.08 eV further from the gap, is left out.", "With so narrow a calculated gap, ε∞ and a light band's mass can be far off, and the polarons' values with them.", "The remaining notes are on the crystal's structure and ground state.", "The crystal's relaxation moved far from the starting structure."]}, "run_times": {"this_property": ["r²SCAN+rVV10 finite-difference Γ-point phonons with their ground state (6 atoms, 120 k-points): 46 s on 16 vCPUs (AMD EPYC).", "r²SCAN DFPT permittivity and Born charges with their ground state (6 atoms, 120 k-points, 847-point k-mesh for the density and further k-points of its own for the field's response): 47 s on 16 vCPUs (AMD EPYC).", "r²SCAN+rVV10 single point with band energies (6 atoms, 60 k-points, bands at 393 k-points): 7 s on 16 vCPUs (AMD EPYC).", "r²SCAN+rVV10 single point with band energies, 7 runs (6 atoms, 60 k-points): from 5 s (bands at 8 k-points) to 13 s (bands at 105 k-points) on 4 vCPUs (AMD EPYC), summing to 50 s.", "Together these used 30 vCPU-minutes."]}}